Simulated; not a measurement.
{"formula": "HoTiGe", "space_group": "P4/nmm", "property": "electric field gradients and quadrupole couplings", "method": {"name": "r²SCAN", "program": "our DFT code", "known_error": "In our tests on 74 crystals, none a known magnet or with a U, 83 quadrupole couplings lay typically 10% from the measured ones, but small ones can be far off, and in four salts with nearly degenerate d orbitals Fe's Mössbauer splittings were mostly 1.6 to 3 times too large."}, "notes": ["The gradients are for atoms at rest. Vzz is the tensor's principal value of largest size. A coupling is the size of eQVzz/h, for the isotope's tabulated quadrupole moment Q (Stone, IAEA, INDC(NDS)-0833, 2021).", "The gradients are those of the magnetic state, whose order, uneven filling of the orbitals or slight distortion can give a site a gradient or an asymmetry that the structure's symmetry forbids. Where it makes a site's atoms differ, the largest is given. An NQR line leaves out the hyperfine field of that order, which would split it.", "In our tests on five metals of lanthanides with 4f in the core, each relaxed in both codes, our DFT code's and VASP's gradients at atoms other than the lanthanide and Pt differed by up to a quarter, and small ones and their asymmetries by more.", "Any hyperfine field from the 4f moments of Ho is left out.", "The remaining notes are on the crystal's structure and ground state.", "Ho is calculated as trivalent, with its 4f electrons held in the core, so their moment and levels are left out. Its PAW file is pslibrary's, regenerated with an added f projector that was set by agreement with VASP.", "r²SCAN can give a metal moments that are too large, or that the real one lacks, and can choose the wrong order."], "caution": "Some of these results are doubtful; see the notes after them.", "values": {"sites": {"Ho": {"Vzz_1e21_V_per_m2": null}, "Ti": {"Vzz_1e21_V_per_m2": -0.43, "asymmetry": 0.0, "Vzz_axis": "along c", "isotope": "49Ti", "quadrupole_coupling_size_MHz": 2.55, "highest_NQR_line_MHz": 0.547}, "Ge": {"Vzz_1e21_V_per_m2": 1.39, "asymmetry": 0.0, "isotope": "73Ge", "quadrupole_coupling_size_MHz": 6.59, "highest_NQR_line_MHz": 1.1}}}, "structure": {"origin_choice": 2, "cell": {"a": 4.024, "c": 7.67}, "sites": [["Ho", "2c", 0.25, 0.25, 0.3476], ["Ti", "2a", 0.75, 0.25, 0], ["Ge", "2c", 0.25, 0.25, 0.7555]], "relaxed_in": "r²SCAN", "starting_structure": "a measured one from the Crystallography Open Database"}, "ground_state": {"method": "r²SCAN", "program": "our DFT code", "energy_above_hull_meV_per_atom": 0, "magnetic_order_without_4f_moments": "ferromagnetic"}, "notes_on_the_results": {"notes": ["In 10²¹ V/m², Vzz comes out as −6.09 (asymmetry 0.00) at Ho. That isn't given as a value, since the 4f electrons are frozen as a round shell, which leaves out their own gradient.", "At Ge, a coarser mesh of k-points may change the gradient by up to a quarter, or by 0.04 × 10²¹ V/m² where it is small.", "The remaining notes are on the crystal's structure and ground state.", "Learned potentials relaxed some other structures of this formula and put them higher, and DFT didn't calculate them, so one may still be lower.", "A non-collinear magnetic order, of which none was calculated, is likely to be lower."]}, "run_times": {"this_property": ["Our DFT code, r²SCAN single point with electric field gradients, 2 runs (6 atoms, spin-polarised): 25 s (1,452 k-points) and 46 s (3,150 k-points) on 16 vCPUs (AMD EPYC)."]}}